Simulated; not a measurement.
{"formula": "Nb3Al", "space_group": "Pm-3n", "property": "an error bar on a formation energy", "method": {"name": "BEEF-vdW's ensemble, starting from the crystal as relaxed in r²SCAN", "program": "VASP 6.6.1", "settings": {"compare": "elements"}, "run_in": "BEEF-vdW", "as_run": ["Energies in BEEF-vdW, by VASP. Each spread is one standard deviation over its ensemble of functionals, with the structures and densities held.", "The crystal was relaxed again in BEEF-vdW, without spin, as its ground state had no moments, and its volume grew by 0.9%."], "by_quantity": ["formation energy: BEEF-vdW, with its ensemble's spread"], "in_general": "The crystal, its elements and competing phases are relaxed in BEEF-vdW, which has an ensemble of variants (Wellendorff et al., 2012). All variants are GGAs with the same dispersion, so their spread misses shared errors. Of our 124 nonmagnetic compounds, 65% had a measured enthalpy within one spread. BEEF-vdW's formation enthalpies averaged 0.18 eV per atom too shallow for insulators, 0.12 for carbides, nitrides and borides, and about right for intermetallics. VASP gives the energies, their parts, forces and stresses, and ASE makes the ensemble's members from the parts. Our own scripts step the structures to their minima, take differences between phases, and work out the members' spread and shares."}, "notes": ["Energies in BEEF-vdW, by VASP. Each spread is one standard deviation over its ensemble of functionals, with the structures and densities held.", "It wasn't set against any competing phase."], "values": {"formation_energy_in_BEEF-vdW_in_eV_per_atom": -0.186, "spread_of_the_formation_energy_over_BEEF-vdW's_ensemble_in_eV_per_atom": 0.03}, "structure": {"cell": {"a": 5.184}, "sites": [["Nb", "6c", 0.25, 0, 0.5], ["Al", "2a", 0, 0, 0]], "relaxed_in": "r²SCAN", "starting_structure": "a calculated one from the Materials Project"}, "notes_on_the_results": {"notes": ["The crystal was relaxed again in BEEF-vdW, without spin, as its ground state had no moments, and its volume grew by 0.9%.", "Formation energy: −0.186 eV per atom, with a spread of 0.030, from bcc Nb (space group Im-3m) and fcc Al (space group Fm-3m)."], "on_the_method": {"uncertainty_of_the_calculation": {"formation energy": "0.03 eV per atom"}}}, "run_times": {"this_calculation": ["VASP, BEEF-vdW single point, 2 runs (8 atoms): 22 s (32 k-points, light settings) and 41 s (500 k-points) on 16 vCPUs (AMD EPYC).", "The learned potential PET-OMat, finite-difference Hessian to precondition DFT's relaxation (8 atoms): 9 s on 4 vCPUs (AMD EPYC).", "VASP, BEEF-vdW relaxation (8 atoms, 128 k-points, 3 steps): 75 s on 16 vCPUs (AMD EPYC).", "VASP, BEEF-vdW single point with its error ensemble, 3 runs: from 16 s (1 atom, 19×19×19 k-mesh) to 37 s (8 atoms, 500 k-points) on 16 vCPUs (AMD EPYC), summing to 75 s.", "Together these used 57 vCPU-minutes."]}}